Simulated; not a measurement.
{"formula": "La4Ru2Au", "space_group": "Cc", "property": "plasma frequency and Fermi velocity", "method": {"name": "r²SCAN", "program": "The DFT code and BoltzTraP2 26.3.1", "known_error": "In our tests on 28 metals, its plasma frequencies missed the measured ones by 13% in the median and were mostly too high, most of all in the magnets Fe and FeSn, at 1.7 and 2.6 times the measured."}, "notes": ["BoltzTraP2 interpolated the bands from 446 irreducible k-points. The sums over the Fermi surface are at 300 K, without spin–orbit coupling. The plasma frequency is Drude's, unscreened. All electrons are taken to have one mean free path λ, which isn't calculated. Correlations that make electrons heavier are left out."], "structure": {"cell": {"a": 9.089, "b": 14.704, "c": 7.378, "beta": 129.4}, "sites": [["La", "4a", 0, 0.0371, 0], ["La", "4a", 0.0267, 0.4839, 0.8468], ["La", "4a", 0.0582, 0.2792, 0.1628], ["La", "4a", 0.199, 0.1822, 0.7979], ["Ru", "4a", 0.2947, 0.0845, 0.4787], ["Ru", "4a", 0.3731, 0.3481, 0.1614], ["Au", "4a", 0.2924, 0.3661, 0.7078]], "relaxed_in": "r²SCAN", "starting_structure": "a calculated one from the Alexandria database"}, "values": {"plasma_frequency_eV": 1.65, "rms_fermi_velocity_1e5_m_per_s": 2.19, "resistivity_times_mean_free_path_1e-16_ohm_m2": 42.4, "lowest_plasma_frequency_eV": 1.5, "highest_plasma_frequency_eV": 1.88, "resistivity_times_mean_free_path_along_best_axis_1e-16_ohm_m2": 35.2, "resistivity_times_mean_free_path_along_worst_axis_1e-16_ohm_m2": 48.0}, "ground_state": {"method": "r²SCAN", "program": "dft", "energy_above_hull_meV_per_atom": 35, "magnetic_order": "none"}, "notes_on_the_results": {"notes": ["The plasma frequency is 1.88 eV at 2° from the normal to the ab plane, 1.55 at 2° from a and 1.50 along b, with a root mean square of 1.65. On their own k-mesh, these sums have 0.59 states per eV and atom at the Fermi level.", "The resistivity times λ is 35.2 × 10⁻¹⁶ Ω m² at 12° from the normal to the ab plane, 46.4 at 12° from a and 48.0 along b, with a harmonic mean of 42.4."]}, "run_times": {"this_property": ["r²SCAN single point with band energies, 5 runs (14 atoms, 150 k-points): from 50 s (bands at 63 k-points) to 2.1 min (bands at 320 k-points) on 16 vCPUs, summing to 7.3 min.", "BoltzTraP2, band interpolation and Boltzmann transport, 3 runs (14 atoms, 7 bands): from 3 s (63 irreducible k-points) to 5 s (446 irreducible k-points) on 4 vCPUs, summing to 11 s.", "Together these used 2.0 vCPU-hours."]}}